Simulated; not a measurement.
{"material": "amorphous Al₀.₆Be₀.₄O₁.₃ on GaN", "family": "amorphous insulators on GaN and silicon carbide", "design": {"channel": "GaN", "host": "Al", "guest": "Be", "share": 0.4, "nitrogen": 0}, "what": "one periodic stack of amorphous Al₀.₆Be₀.₄O₁.₃ and GaN(0001), with two interfaces", "formula": "Al36Be24Ga120H18N120O87", "method": "Quenched from the melt with the learned potential PET-MAD, and partly relaxed in r²SCAN with the channel's inner planes held. The barriers use this stack's line-up, HSE06 edges for the channel, and dielectric-dependent PBE0 edges for the vibrating glass. The channel is two mirrored halves, whose backs are capped with hydrogen and face each other across a gap.", "check_against_measurements": {"summary": "Barriers for holes were compared with 18 photoemission values from three groups, mostly of simple oxides on GaN. A change of insulator within one group's values was 0.63 eV off, against 1.03 eV for predicting no change, but among the metal oxides alone it was hardly better than predicting no change. Barriers for electrons failed the same check (1.6 eV off, no better than no change), and oxynitrides, the interface's own dipole and the other properties are unchecked.", "properties": {"barrier for holes": {"bar": "missed, with an error in a change of 0.63 eV, where 0.5 was allowed and predicting no change gives 1.03", "least_change_taken_as_resolved": "0.65 eV"}}, "failed": {"barrier for electrons": "an error in a change of 1.63 eV, against a bar of 0.50 and 1.60 for predicting no change"}}, "known_limit": "Against 12 measured cases on GaN and SiC, ten of this method's conduction edges were within about 0.8 eV, as often high as low. MgO's was about 3 eV too low, and that of an oxide of Al and Ti 1.5 eV too high. So a change in the barrier for electrons between insulators was no better than predicting none.", "caveats": ["By our own rule, a cell is partly crystallised if its cations' strongest Bragg peak is over half a perfect crystal's. Glassy ones have 0.15 to 0.4 of it, and some lie between.", "The hybrid's gaps of these glasses can miss those of real films by about 2 eV either way. Silica's is 9.9 eV against a measured 8.9 (Afanas'ev and Stesmans, 2000), and MgO's barriers on GaN are 2.3 eV for holes and 0.1 for electrons, against a measured 1.2 and 2.8 (Supardan and colleagues, 2019)."], "against_photoemission": "This very pair wasn't compared. In the check's Al₂O₃ on GaN, the insulator's conduction edge over the channel's valence edge is 0.13 eV above the median of 3 series of measurements (whose values span 0.8 eV), and the barrier for holes is within 0.1 eV of the median of 2 series of measurements (whose values span 0.8 eV). In the check's Al₀.₆₄Ti₀.₃₆O₁.₆₈ on GaN, the insulator's conduction edge over the channel's valence edge is 1.55 eV above one group's measured value, and the barrier for holes is 0.66 eV above one group's measured value. This design may miss by another amount.", "quench_ps": 14.1, "partly_crystallised": false, "strongest_bragg_peak_of_the_cations": 0.306, "barriers_ev": {"electrons": 2.469, "holes": 2.024}, "r2scan_gap_at_one_k_point_ev": 2.431, "largest_force_left_ev_angstrom": 0.06, "structure_from_learned_potential": {"lattice_angstrom": [[9.567, 5.524, 0.0], [-9.567, 5.524, 0.0], [0.0, 0.0, 44.75]], "sites_fractional": [["Ga", 0.9883, 0.5027, 0.6288], ["Ga", 0.1634, 0.8279, 0.6258], ["Ga", 0.9969, 0.9968, 0.6231], ["Ga", 0.1597, 0.3301, 0.6253], ["Ga", 0.3294, 0.6646, 0.6252], ["Ga", 0.3339, 0.1668, 0.626], ["Ga", 0.4929, 0.4988, 0.629], ["Ga", 0.6716, 0.8395, 0.628], ["Ga", 0.5007, 0.9915, 0.6283], ["Ga", 0.6622, 0.3303, 0.6255], ["Ga", 0.8233, 0.6634, 0.6281], ["Ga", 0.8316, 0.1694, 0.6233], ["N", 0.1607, 0.662, 0.6127], ["N", 0.3349, 0.9972, 0.6134], ["N", 0.1657, 0.1661, 0.6119], ["N", 0.328, 0.4962, 0.6124], ["N", 0.5001, 0.8282, 0.6121], ["N", 0.4964, 0.3352, 0.6131], ["N", 0.6582, 0.6667, 0.6136], ["N", 0.8331, 0.0021, 0.6109], ["N", 0.6595, 0.1621, 0.6122], ["N", 0.8246, 0.4995, 0.6115], ["N", 0.9943, 0.826, 0.6122], ["N", 0.997, 0.3395, 0.6124], ["Ga", 0.1653, 0.6654, 0.569], ["Ga", 0.3343, 0.9996, 0.5693], ["Ga", 0.167, 0.1672, 0.5683], ["Ga", 0.3336, 0.4997, 0.5689], ["Ga", 0.5006, 0.8329, 0.5689], ["Ga", 0.4999, 0.3344, 0.5691], ["Ga", 0.6654, 0.6666, 0.5697], ["Ga", 0.8324, 0.9994, 0.5679], ["Ga", 0.6648, 0.1657, 0.5686], ["Ga", 0.8329, 0.5005, 0.5688], ["Ga", 0.9987, 0.831, 0.5687], ["Ga", 0.0, 0.3354, 0.5688], ["N", 0.0, 0.5, 0.5546], ["N", 0.1667, 0.8333, 0.5546], ["N", 0.0, 0.0, 0.5546], ["N", 0.1667, 0.3333, 0.5546], ["N", 0.3333, 0.6667, 0.5546], ["N", 0.3333, 0.1667, 0.5546], ["N", 0.5, 0.5, 0.5546], ["N", 0.6667, 0.8333, 0.5546], ["N", 0.5, 0.0, 0.5546], ["N", 0.6667, 0.3333, 0.5546], ["N", 0.8333, 0.6667, 0.5546], ["N", 0.8333, 0.1667, 0.5546], ["Ga", 0.0, 0.5, 0.5109], ["Ga", 0.1667, 0.8333, 0.5109], ["Ga", 0.0, 0.0, 0.5109], ["Ga", 0.1667, 0.3333, 0.5109], ["Ga", 0.3333, 0.6667, 0.5109], ["Ga", 0.3333, 0.1667, 0.5109], ["Ga", 0.5, 0.5, 0.5109], ["Ga", 0.6667, 0.8333, 0.5109], ["Ga", 0.5, 0.0, 0.5109], ["Ga", 0.6667, 0.3333, 0.5109], ["Ga", 0.8333, 0.6667, 0.5109], ["Ga", 0.8333, 0.1667, 0.5109], ["N", 0.1667, 0.6667, 0.4966], ["N", 0.3333, 1.0, 0.4966], ["N", 0.1667, 0.1667, 0.4966], ["N", 0.3333, 0.5, 0.4966], ["N", 0.5, 0.8333, 0.4966], ["N", 0.5, 0.3333, 0.4966], ["N", 0.6667, 0.6667, 0.4966], ["N", 0.8333, 1.0, 0.4966], ["N", 0.6667, 0.1667, 0.4966], ["N", 0.8333, 0.5, 0.4966], ["N", 0.0, 0.8333, 0.4966], ["N", 1.0, 0.3333, 0.4966], ["Ga", 0.1667, 0.6667, 0.4529], ["Ga", 0.3333, 1.0, 0.4529], ["Ga", 0.1667, 0.1667, 0.4529], ["Ga", 0.3333, 0.5, 0.4529], ["Ga", 0.5, 0.8333, 0.4529], ["Ga", 0.5, 0.3333, 0.4529], ["Ga", 0.6667, 0.6667, 0.4529], ["Ga", 0.8333, 1.0, 0.4529], ["Ga", 0.6667, 0.1667, 0.4529], ["Ga", 0.8333, 0.5, 0.4529], ["Ga", 0.0, 0.8333, 0.4529], ["Ga", 1.0, 0.3333, 0.4529], ["N", 0.0, 0.5, 0.4386], ["N", 0.1667, 0.8333, 0.4386], ["N", 0.0, 0.0, 0.4386], ["N", 0.1667, 0.3333, 0.4386], ["N", 0.3333, 0.6667, 0.4386], ["N", 0.3333, 0.1667, 0.4386], ["N", 0.5, 0.5, 0.4386], ["N", 0.6667, 0.8333, 0.4386], ["N", 0.5, 0.0, 0.4386], ["N", 0.6667, 0.3333, 0.4386], ["N", 0.8333, 0.6667, 0.4386], ["N", 0.8333, 0.1667, 0.4386], ["Ga", 0.0, 0.5, 0.3948], ["Ga", 0.1667, 0.8333, 0.3948], ["Ga", 0.0, 0.0, 0.3948], ["Ga", 0.1667, 0.3333, 0.3948], ["Ga", 0.3333, 0.6667, 0.3948], ["Ga", 0.3333, 0.1667, 0.3948], ["Ga", 0.5, 0.5, 0.3948], ["Ga", 0.6667, 0.8333, 0.3948], ["Ga", 0.5, 0.0, 0.3948], ["Ga", 0.6667, 0.3333, 0.3948], ["Ga", 0.8333, 0.6667, 0.3948], ["Ga", 0.8333, 0.1667, 0.3948], ["N", 0.1667, 0.6667, 0.3805], ["N", 0.3333, 1.0, 0.3805], ["N", 0.1667, 0.1667, 0.3805], ["N", 0.3333, 0.5, 0.3805], ["N", 0.5, 0.8333, 0.3805], ["N", 0.5, 0.3333, 0.3805], ["N", 0.6667, 0.6667, 0.3805], ["N", 0.8333, 1.0, 0.3805], ["N", 0.6667, 0.1667, 0.3805], ["N", 0.8333, 0.5, 0.3805], ["N", 0.0, 0.8333, 0.3805], ["N", 1.0, 0.3333, 0.3805], ["H", 0.3333, 1.0, 0.3577], ["H", 0.1667, 0.1667, 0.3577], ["H", 0.3333, 0.5, 0.3577], ["H", 0.5, 0.8333, 0.3577], ["H", 0.6667, 0.6667, 0.3577], ["H", 0.6667, 0.1667, 0.3577], ["H", 0.8333, 0.5, 0.3577], ["H", 0.0, 0.8333, 0.3577], ["H", 1.0, 0.3333, 0.3577], ["Ga", 0.003, 0.5015, 0.9988], ["Ga", 0.1705, 0.8339, 0.0031], ["Ga", 0.0058, 0.9981, 0.0001], ["Ga", 0.1617, 0.3295, 0.0006], ["Ga", 0.3379, 0.6686, 1.0], ["Ga", 0.3338, 0.1647, 0.0015], ["Ga", 0.5113, 0.4984, 0.9977], ["Ga", 0.6675, 0.8322, 0.9996], ["Ga", 0.5019, 0.0035, 0.0002], ["Ga", 0.6684, 0.3283, 0.0027], ["Ga", 0.8369, 0.6705, 0.0003], ["Ga", 0.835, 0.1669, 0.9987], ["N", 0.1697, 0.6642, 0.015], ["N", 0.3359, 0.0006, 0.0156], ["N", 0.1684, 0.167, 0.0152], ["N", 0.3383, 0.4976, 0.0111], ["N", 0.5032, 0.8359, 0.0139], ["N", 0.5013, 0.3318, 0.0148], ["N", 0.668, 0.6661, 0.0144], ["N", 0.8373, 0.0002, 0.0125], ["N", 0.6716, 0.1636, 0.0158], ["N", 0.8364, 0.5022, 0.0134], ["N", 0.0022, 0.8325, 0.0158], ["N", 0.9983, 0.3344, 0.0142], ["Ga", 0.1668, 0.6657, 0.0582], ["Ga", 0.3342, 0.0004, 0.0587], ["Ga", 0.1667, 0.1664, 0.0583], ["Ga", 0.3346, 0.4996, 0.0569], ["Ga", 0.5006, 0.8341, 0.0577], ["Ga", 0.5, 0.3336, 0.0582], ["Ga", 0.6666, 0.6663, 0.0578], ["Ga", 0.8339, 0.0004, 0.0572], ["Ga", 0.6676, 0.1657, 0.0585], ["Ga", 0.8347, 0.501, 0.0576], ["Ga", 0.9998, 0.8332, 0.0587], ["Ga", 0.9991, 0.3334, 0.0578], ["N", 0.0, 0.5, 0.0723], ["N", 0.1667, 0.8333, 0.0723], ["N", 0.0, 0.0, 0.0723], ["N", 0.1667, 0.3333, 0.0723], ["N", 0.3333, 0.6667, 0.0723], ["N", 0.3333, 0.1667, 0.0723], ["N", 0.5, 0.5, 0.0723], ["N", 0.6667, 0.8333, 0.0723], ["N", 0.5, 0.0, 0.0723], ["N", 0.6667, 0.3333, 0.0723], ["N", 0.8333, 0.6667, 0.0723], ["N", 0.8333, 0.1667, 0.0723], ["Ga", 0.0, 0.5, 0.1161], ["Ga", 0.1667, 0.8333, 0.1161], ["Ga", 0.0, 0.0, 0.1161], ["Ga", 0.1667, 0.3333, 0.1161], ["Ga", 0.3333, 0.6667, 0.1161], ["Ga", 0.3333, 0.1667, 0.1161], ["Ga", 0.5, 0.5, 0.1161], ["Ga", 0.6667, 0.8333, 0.1161], ["Ga", 0.5, 0.0, 0.1161], ["Ga", 0.6667, 0.3333, 0.1161], ["Ga", 0.8333, 0.6667, 0.1161], ["Ga", 0.8333, 0.1667, 0.1161], ["N", 0.1667, 0.6667, 0.1304], ["N", 0.3333, 1.0, 0.1304], ["N", 0.1667, 0.1667, 0.1304], ["N", 0.3333, 0.5, 0.1304], ["N", 0.5, 0.8333, 0.1304], ["N", 0.5, 0.3333, 0.1304], ["N", 0.6667, 0.6667, 0.1304], ["N", 0.8333, 1.0, 0.1304], ["N", 0.6667, 0.1667, 0.1304], ["N", 0.8333, 0.5, 0.1304], ["N", 0.0, 0.8333, 0.1304], ["N", 1.0, 0.3333, 0.1304], ["Ga", 0.1667, 0.6667, 0.1741], ["Ga", 0.3333, 1.0, 0.1741], ["Ga", 0.1667, 0.1667, 0.1741], ["Ga", 0.3333, 0.5, 0.1741], ["Ga", 0.5, 0.8333, 0.1741], ["Ga", 0.5, 0.3333, 0.1741], ["Ga", 0.6667, 0.6667, 0.1741], ["Ga", 0.8333, 1.0, 0.1741], ["Ga", 0.6667, 0.1667, 0.1741], ["Ga", 0.8333, 0.5, 0.1741], ["Ga", 0.0, 0.8333, 0.1741], ["Ga", 1.0, 0.3333, 0.1741], ["N", 0.0, 0.5, 0.1884], ["N", 0.1667, 0.8333, 0.1884], ["N", 0.0, 0.0, 0.1884], ["N", 0.1667, 0.3333, 0.1884], ["N", 0.3333, 0.6667, 0.1884], ["N", 0.3333, 0.1667, 0.1884], ["N", 0.5, 0.5, 0.1884], ["N", 0.6667, 0.8333, 0.1884], ["N", 0.5, 0.0, 0.1884], ["N", 0.6667, 0.3333, 0.1884], ["N", 0.8333, 0.6667, 0.1884], ["N", 0.8333, 0.1667, 0.1884], ["Ga", 0.0, 0.5, 0.2321], ["Ga", 0.1667, 0.8333, 0.2321], ["Ga", 0.0, 0.0, 0.2321], ["Ga", 0.1667, 0.3333, 0.2321], ["Ga", 0.3333, 0.6667, 0.2321], ["Ga", 0.3333, 0.1667, 0.2321], ["Ga", 0.5, 0.5, 0.2321], ["Ga", 0.6667, 0.8333, 0.2321], ["Ga", 0.5, 0.0, 0.2321], ["Ga", 0.6667, 0.3333, 0.2321], ["Ga", 0.8333, 0.6667, 0.2321], ["Ga", 0.8333, 0.1667, 0.2321], ["N", 0.1667, 0.6667, 0.2465], ["N", 0.3333, 1.0, 0.2465], ["N", 0.1667, 0.1667, 0.2465], ["N", 0.3333, 0.5, 0.2465], ["N", 0.5, 0.8333, 0.2465], ["N", 0.5, 0.3333, 0.2465], ["N", 0.6667, 0.6667, 0.2465], ["N", 0.8333, 1.0, 0.2465], ["N", 0.6667, 0.1667, 0.2465], ["N", 0.8333, 0.5, 0.2465], ["N", 0.0, 0.8333, 0.2465], ["N", 1.0, 0.3333, 0.2465], ["H", 0.3333, 1.0, 0.2692], ["H", 0.1667, 0.1667, 0.2692], ["H", 0.3333, 0.5, 0.2692], ["H", 0.5, 0.8333, 0.2692], ["H", 0.6667, 0.6667, 0.2692], ["H", 0.6667, 0.1667, 0.2692], ["H", 0.8333, 0.5, 0.2692], ["H", 0.0, 0.8333, 0.2692], ["H", 1.0, 0.3333, 0.2692], ["Be", 0.6997, 0.0286, 0.6791], ["O", 0.6695, 0.3419, 0.865], ["O", 0.7474, 0.7926, 0.9118], ["O", 0.6011, 0.3897, 0.7633], ["O", 0.1942, 0.0247, 0.819], ["Be", 0.6478, 0.4108, 0.9423], ["Be", 0.9324, 0.3054, 0.7655], ["O", 0.9304, 0.3427, 0.8375], ["O", 0.4908, 0.6404, 0.7601], ["O", 0.3683, 0.8435, 0.7112], ["O", 0.0746, 0.0545, 0.7581], ["Al", 0.6399, 0.777, 0.7774], ["O", 0.2732, 0.3009, 0.9182], ["Al", 0.1223, 0.2184, 0.7776], ["O", 0.9812, 0.3622, 0.9079], ["O", 0.0415, 0.2724, 0.7519], ["Al", 0.4177, 0.7071, 0.9242], ["O", 0.3239, 0.6575, 0.6666], ["O", 0.0532, 0.6632, 0.7179], ["Al", 0.4131, 0.8382, 0.785], ["O", 0.0304, 0.5164, 0.9573], ["O", 0.3106, 0.3435, 0.7735], ["O", 0.2896, 0.6584, 0.7822], ["Al", 0.0191, 0.8282, 0.9426], ["Al", 0.0403, 0.4183, 0.8688], ["O", 0.5212, 0.2373, 0.8133], ["Be", 0.7186, 0.5087, 0.7388], ["O", 0.4981, 0.1518, 0.7108], ["O", 0.3209, 0.1622, 0.9598], ["O", 0.6264, 0.164, 0.9123], ["O", 0.5501, 0.8286, 0.8043], ["O", 0.6573, 0.8014, 0.9591], ["Be", 0.3846, 0.181, 0.6988], ["Be", 0.1803, 0.2418, 0.8893], ["O", 0.4422, 0.4815, 0.6704], ["Al", 0.3627, 0.0871, 0.8028], ["Be", 0.7032, 0.0452, 0.7669], ["Al", 0.8183, 0.4902, 0.8513], ["Be", 0.6707, 0.8625, 0.9268], ["O", 0.4523, 0.8614, 0.8633], ["Be", 0.4442, 0.7919, 0.6854], ["Al", 0.1985, 0.8128, 0.7051], ["Al", 0.6776, 0.2607, 0.7001], ["O", 0.1615, 0.8224, 0.9622], ["O", 0.8163, 0.1702, 0.9559], ["O", 0.76, 0.4884, 0.814], ["O", 0.1707, 0.8472, 0.667], ["O", 0.9401, 0.5238, 0.6671], ["Al", 0.836, 0.6564, 0.7963], ["Al", 0.2747, 0.0152, 0.8766], ["O", 0.051, 0.6556, 0.8102], ["Be", 0.5815, 0.643, 0.827], ["O", 0.0286, 0.6775, 0.9208], ["Be", 0.6334, 0.371, 0.796], ["Al", 0.972, 0.2351, 0.9335], ["Al", 0.1596, 0.9961, 0.6779], ["O", 0.663, 0.3386, 0.6664], ["O", 0.5392, 0.9506, 0.667], ["O", 0.8308, 0.1691, 0.6643], ["Al", 0.5105, 0.0059, 0.7223], ["Be", 0.182, 0.9974, 0.7503], ["O", 0.73, 0.0509, 0.841], ["O", 0.531, 0.7304, 0.7039], ["O", 0.8492, 0.6318, 0.7578], ["O", 0.9588, 0.8266, 0.8092], ["Al", 0.5063, 0.0019, 0.8935], ["O", 0.0236, 0.8795, 0.9045], ["Be", 0.6506, 0.3162, 0.8998], ["Be", 0.4981, 0.4462, 0.6999], ["O", 0.2036, 0.9809, 0.7145], ["Be", 0.6702, 0.1678, 0.9476], ["Al", 0.9819, 0.2497, 0.688], ["Al", 0.0094, 0.7267, 0.8837], ["Al", 0.0192, 0.9929, 0.8264], ["Al", 0.4211, 0.2944, 0.7539], ["O", 0.1869, 0.1094, 0.8764], ["O", 0.5143, 0.0482, 0.9606], ["O", 0.686, 0.6797, 0.8005], ["Al", 0.7867, 0.7854, 0.8739], ["O", 0.0157, 0.4664, 0.7634], ["O", 0.8501, 0.7111, 0.9593], ["O", 0.4462, 0.0906, 0.8617], ["O", 0.8042, 0.1871, 0.7827], ["O", 0.2645, 0.6934, 0.9075], ["O", 0.1463, 0.34, 0.6674], ["Al", 0.2735, 0.7385, 0.8692], ["O", 0.2765, 0.5141, 0.722], ["O", 0.3284, 0.9112, 0.804], ["O", 0.9417, 0.0939, 0.706], ["O", 0.1777, 0.8291, 0.8656], ["O", 0.4255, 0.534, 0.8221], ["O", 0.0448, 0.991, 0.9597], ["O", 0.7343, 0.8821, 0.6688], ["Al", 0.6933, 0.7162, 0.6954], ["Al", 0.935, 0.4894, 0.9208], ["Al", 0.4445, 0.1372, 0.9375], ["O", 0.3286, 0.6879, 0.9592], ["O", 0.6607, 0.3036, 0.9625], ["O", 0.0066, 0.1353, 0.8105], ["Al", 0.915, 0.9908, 0.7383], ["O", 0.5668, 0.4973, 0.9567], ["O", 0.6913, 0.1054, 0.7107], ["Be", 0.9635, 0.5112, 0.7025], ["O", 0.3135, 0.1462, 0.6671], ["Be", 0.5519, 0.2264, 0.847], ["O", 0.174, 0.4222, 0.8038], ["O", 0.1608, 0.3413, 0.8669], ["O", 0.1012, 0.2656, 0.9619], ["Al", 0.1299, 0.8367, 0.8025], ["O", 0.3371, 0.1158, 0.765], ["O", 0.6358, 0.7492, 0.8532], ["O", 0.8411, 0.6621, 0.8655], ["O", 0.1236, 0.8396, 0.7623], ["O", 0.9258, 0.9487, 0.8608], ["O", 0.6269, 0.5551, 0.7166], ["Be", 0.8876, 0.9549, 0.6856], ["O", 0.7667, 0.6323, 0.668], ["O", 0.3961, 0.3085, 0.7155], ["O", 0.8514, 0.8447, 0.7136], ["Be", 0.0276, 0.0118, 0.8892], ["Be", 0.4326, 0.6334, 0.7287], ["Al", 0.4447, 0.4293, 0.9245], ["O", 0.5145, 0.3121, 0.9176], ["Al", 0.3476, 0.5208, 0.7841], ["O", 0.0116, 0.9875, 0.6639], ["Al", 0.5976, 0.8825, 0.8421], ["O", 0.7853, 0.4375, 0.7135], ["O", 0.765, 0.4507, 0.9181], ["O", 0.4558, 0.5825, 0.9128], ["O", 0.9707, 0.5393, 0.8748], ["O", 0.2073, 0.5781, 0.8514], ["Al", 0.1117, 0.5494, 0.7955], ["Al", 0.8664, 0.1786, 0.8205], ["Be", 0.7269, 0.7196, 0.944], ["Al", 0.2603, 0.4601, 0.8393], ["Be", 0.1016, 0.4277, 0.736], ["Al", 0.1761, 0.6877, 0.943], ["O", 0.3496, 0.9982, 0.9112], ["O", 0.553, 0.8843, 0.9153], ["O", 0.762, 0.9401, 0.7614], ["O", 0.0245, 0.1301, 0.9121], ["Al", 0.2916, 0.4958, 0.6828], ["O", 0.537, 0.973, 0.7601], ["Be", 0.7867, 0.4999, 0.6774], ["Al", 0.1645, 0.1611, 0.9433], ["Be", 0.0026, 0.7038, 0.7467], ["O", 0.0047, 0.3948, 0.7077]]}, "structure_after_r2scan": {"lattice_angstrom": [[9.567, 5.524, 0.0], [-9.567, 5.524, 0.0], [0.0, 0.0, 44.75]], "sites_fractional": [["Ga", 0.9902, 0.5039, 0.6291], ["Ga", 0.1646, 0.8297, 0.6263], ["Ga", 0.9982, 0.9986, 0.6237], ["Ga", 0.1619, 0.3323, 0.6258], ["Ga", 0.3316, 0.667, 0.6256], ["Ga", 0.3354, 0.1681, 0.6264], ["Ga", 0.4947, 0.5006, 0.6292], ["Ga", 0.6735, 0.8389, 0.6282], ["Ga", 0.5035, 0.993, 0.6281], ["Ga", 0.6638, 0.3318, 0.626], ["Ga", 0.8243, 0.6641, 0.6283], ["Ga", 0.8337, 0.1708, 0.6236], ["N", 0.1625, 0.664, 0.613], ["N", 0.3366, 0.9988, 0.6136], ["N", 0.1677, 0.1681, 0.6121], ["N", 0.3297, 0.4981, 0.6127], ["N", 0.502, 0.8294, 0.6121], ["N", 0.4979, 0.3363, 0.6134], ["N", 0.6596, 0.6664, 0.6133], ["N", 0.8346, 0.0036, 0.6111], ["N", 0.6619, 0.1641, 0.6123], ["N", 0.8265, 0.5003, 0.6117], ["N", 0.9957, 0.828, 0.6125], ["N", 0.9992, 0.3407, 0.6125], ["Ga", 0.1655, 0.6657, 0.5692], ["Ga", 0.3345, 0.9998, 0.5695], ["Ga", 0.1673, 0.1674, 0.5686], ["Ga", 0.3337, 0.5, 0.5692], ["Ga", 0.5009, 0.833, 0.569], ["Ga", 0.5, 0.3347, 0.5694], ["Ga", 0.6655, 0.6665, 0.5697], ["Ga", 0.8327, 0.9997, 0.5681], ["Ga", 0.665, 0.1661, 0.5688], ["Ga", 0.8329, 0.5006, 0.569], ["Ga", 0.9988, 0.8312, 0.569], ["Ga", 0.0004, 0.3356, 0.5689], ["N", 0.0, 0.5, 0.5546], ["N", 0.1667, 0.8333, 0.5546], ["N", 0.0, 0.0, 0.5546], ["N", 0.1667, 0.3333, 0.5546], ["N", 0.3333, 0.6667, 0.5546], ["N", 0.3333, 0.1667, 0.5546], ["N", 0.5, 0.5, 0.5546], ["N", 0.6667, 0.8333, 0.5546], ["N", 0.5, 0.0, 0.5546], ["N", 0.6667, 0.3333, 0.5546], ["N", 0.8333, 0.6667, 0.5546], ["N", 0.8333, 0.1667, 0.5546], ["Ga", 0.0, 0.5, 0.5109], ["Ga", 0.1667, 0.8333, 0.5109], ["Ga", 0.0, 0.0, 0.5109], ["Ga", 0.1667, 0.3333, 0.5109], ["Ga", 0.3333, 0.6667, 0.5109], ["Ga", 0.3333, 0.1667, 0.5109], ["Ga", 0.5, 0.5, 0.5109], ["Ga", 0.6667, 0.8333, 0.5109], ["Ga", 0.5, 0.0, 0.5109], ["Ga", 0.6667, 0.3333, 0.5109], ["Ga", 0.8333, 0.6667, 0.5109], ["Ga", 0.8333, 0.1667, 0.5109], ["N", 0.1667, 0.6667, 0.4966], ["N", 0.3333, 1.0, 0.4966], ["N", 0.1667, 0.1667, 0.4966], ["N", 0.3333, 0.5, 0.4966], ["N", 0.5, 0.8333, 0.4966], ["N", 0.5, 0.3333, 0.4966], ["N", 0.6667, 0.6667, 0.4966], ["N", 0.8333, 1.0, 0.4966], ["N", 0.6667, 0.1667, 0.4966], ["N", 0.8333, 0.5, 0.4966], ["N", 0.0, 0.8333, 0.4966], ["N", 1.0, 0.3333, 0.4966], ["Ga", 0.1667, 0.6667, 0.4529], ["Ga", 0.3333, 1.0, 0.4529], ["Ga", 0.1667, 0.1667, 0.4529], ["Ga", 0.3333, 0.5, 0.4529], ["Ga", 0.5, 0.8333, 0.4529], ["Ga", 0.5, 0.3333, 0.4529], ["Ga", 0.6667, 0.6667, 0.4529], ["Ga", 0.8333, 1.0, 0.4529], ["Ga", 0.6667, 0.1667, 0.4529], ["Ga", 0.8333, 0.5, 0.4529], ["Ga", 0.0, 0.8333, 0.4529], ["Ga", 1.0, 0.3333, 0.4529], ["N", 0.0, 0.5, 0.4386], ["N", 0.1667, 0.8333, 0.4386], ["N", 0.0, 0.0, 0.4386], ["N", 0.1667, 0.3333, 0.4386], ["N", 0.3333, 0.6667, 0.4386], ["N", 0.3333, 0.1667, 0.4386], ["N", 0.5, 0.5, 0.4386], ["N", 0.6667, 0.8333, 0.4386], ["N", 0.5, 0.0, 0.4386], ["N", 0.6667, 0.3333, 0.4386], ["N", 0.8333, 0.6667, 0.4386], ["N", 0.8333, 0.1667, 0.4386], ["Ga", 0.0, 0.5, 0.3948], ["Ga", 0.1667, 0.8333, 0.3948], ["Ga", 0.0, 0.0, 0.3948], ["Ga", 0.1667, 0.3333, 0.3948], ["Ga", 0.3333, 0.6667, 0.3948], ["Ga", 0.3333, 0.1667, 0.3948], ["Ga", 0.5, 0.5, 0.3948], ["Ga", 0.6667, 0.8333, 0.3948], ["Ga", 0.5, 0.0, 0.3948], ["Ga", 0.6667, 0.3333, 0.3948], ["Ga", 0.8333, 0.6667, 0.3948], ["Ga", 0.8333, 0.1667, 0.3948], ["N", 0.1667, 0.6667, 0.3805], ["N", 0.3333, 1.0, 0.3805], ["N", 0.1667, 0.1667, 0.3805], ["N", 0.3333, 0.5, 0.3805], ["N", 0.5, 0.8333, 0.3805], ["N", 0.5, 0.3333, 0.3805], ["N", 0.6667, 0.6667, 0.3805], ["N", 0.8333, 1.0, 0.3805], ["N", 0.6667, 0.1667, 0.3805], ["N", 0.8333, 0.5, 0.3805], ["N", 0.0, 0.8333, 0.3805], ["N", 1.0, 0.3333, 0.3805], ["H", 0.3333, 1.0, 0.3577], ["H", 0.1667, 0.1667, 0.3577], ["H", 0.3333, 0.5, 0.3577], ["H", 0.5, 0.8333, 0.3577], ["H", 0.6667, 0.6667, 0.3577], ["H", 0.6667, 0.1667, 0.3577], ["H", 0.8333, 0.5, 0.3577], ["H", 0.0, 0.8333, 0.3577], ["H", 1.0, 0.3333, 0.3577], ["Ga", 0.0041, 0.5027, 0.9988], ["Ga", 0.1714, 0.8348, 0.0034], ["Ga", 0.0071, 0.9993, 0.0002], ["Ga", 0.1616, 0.3298, 0.0009], ["Ga", 0.3384, 0.669, 0.0002], ["Ga", 0.3346, 0.1658, 0.0016], ["Ga", 0.5103, 0.4977, 0.9983], ["Ga", 0.6685, 0.8337, 1.0], ["Ga", 0.5021, 0.0033, 0.0], ["Ga", 0.6669, 0.3281, 0.0027], ["Ga", 0.837, 0.6718, 0.0001], ["Ga", 0.8355, 0.1675, 0.9989], ["N", 0.1703, 0.665, 0.0151], ["N", 0.3369, 0.0017, 0.0157], ["N", 0.1692, 0.1677, 0.0154], ["N", 0.3379, 0.4979, 0.0115], ["N", 0.5038, 0.8362, 0.014], ["N", 0.5013, 0.332, 0.0154], ["N", 0.6685, 0.6669, 0.0144], ["N", 0.8387, 0.0015, 0.0128], ["N", 0.672, 0.1644, 0.0158], ["N", 0.8361, 0.5026, 0.0129], ["N", 0.0027, 0.8331, 0.0158], ["N", 0.9985, 0.3353, 0.0144], ["Ga", 0.1668, 0.6657, 0.0583], ["Ga", 0.3344, 0.0007, 0.0587], ["Ga", 0.1669, 0.1665, 0.0584], ["Ga", 0.3345, 0.4996, 0.0569], ["Ga", 0.5007, 0.8343, 0.0577], ["Ga", 0.4998, 0.3335, 0.0584], ["Ga", 0.6668, 0.6665, 0.0578], ["Ga", 0.8342, 0.0007, 0.0572], ["Ga", 0.6675, 0.1658, 0.0585], ["Ga", 0.8345, 0.5011, 0.0574], ["Ga", 0.9999, 0.8334, 0.0587], ["Ga", 0.999, 0.3335, 0.0578], ["N", 0.0, 0.5, 0.0723], ["N", 0.1667, 0.8333, 0.0723], ["N", 0.0, 0.0, 0.0723], ["N", 0.1667, 0.3333, 0.0723], ["N", 0.3333, 0.6667, 0.0723], ["N", 0.3333, 0.1667, 0.0723], ["N", 0.5, 0.5, 0.0723], ["N", 0.6667, 0.8333, 0.0723], ["N", 0.5, 0.0, 0.0723], ["N", 0.6667, 0.3333, 0.0723], ["N", 0.8333, 0.6667, 0.0723], ["N", 0.8333, 0.1667, 0.0723], ["Ga", 0.0, 0.5, 0.1161], ["Ga", 0.1667, 0.8333, 0.1161], ["Ga", 0.0, 0.0, 0.1161], ["Ga", 0.1667, 0.3333, 0.1161], ["Ga", 0.3333, 0.6667, 0.1161], ["Ga", 0.3333, 0.1667, 0.1161], ["Ga", 0.5, 0.5, 0.1161], ["Ga", 0.6667, 0.8333, 0.1161], ["Ga", 0.5, 0.0, 0.1161], ["Ga", 0.6667, 0.3333, 0.1161], ["Ga", 0.8333, 0.6667, 0.1161], ["Ga", 0.8333, 0.1667, 0.1161], ["N", 0.1667, 0.6667, 0.1304], ["N", 0.3333, 1.0, 0.1304], ["N", 0.1667, 0.1667, 0.1304], ["N", 0.3333, 0.5, 0.1304], ["N", 0.5, 0.8333, 0.1304], ["N", 0.5, 0.3333, 0.1304], ["N", 0.6667, 0.6667, 0.1304], ["N", 0.8333, 1.0, 0.1304], ["N", 0.6667, 0.1667, 0.1304], ["N", 0.8333, 0.5, 0.1304], ["N", 0.0, 0.8333, 0.1304], ["N", 1.0, 0.3333, 0.1304], ["Ga", 0.1667, 0.6667, 0.1741], ["Ga", 0.3333, 1.0, 0.1741], ["Ga", 0.1667, 0.1667, 0.1741], ["Ga", 0.3333, 0.5, 0.1741], ["Ga", 0.5, 0.8333, 0.1741], ["Ga", 0.5, 0.3333, 0.1741], ["Ga", 0.6667, 0.6667, 0.1741], ["Ga", 0.8333, 1.0, 0.1741], ["Ga", 0.6667, 0.1667, 0.1741], ["Ga", 0.8333, 0.5, 0.1741], ["Ga", 0.0, 0.8333, 0.1741], ["Ga", 1.0, 0.3333, 0.1741], ["N", 0.0, 0.5, 0.1884], ["N", 0.1667, 0.8333, 0.1884], ["N", 0.0, 0.0, 0.1884], ["N", 0.1667, 0.3333, 0.1884], ["N", 0.3333, 0.6667, 0.1884], ["N", 0.3333, 0.1667, 0.1884], ["N", 0.5, 0.5, 0.1884], ["N", 0.6667, 0.8333, 0.1884], ["N", 0.5, 0.0, 0.1884], ["N", 0.6667, 0.3333, 0.1884], ["N", 0.8333, 0.6667, 0.1884], ["N", 0.8333, 0.1667, 0.1884], ["Ga", 0.0, 0.5, 0.2321], ["Ga", 0.1667, 0.8333, 0.2321], ["Ga", 0.0, 0.0, 0.2321], ["Ga", 0.1667, 0.3333, 0.2321], ["Ga", 0.3333, 0.6667, 0.2321], ["Ga", 0.3333, 0.1667, 0.2321], ["Ga", 0.5, 0.5, 0.2321], ["Ga", 0.6667, 0.8333, 0.2321], ["Ga", 0.5, 0.0, 0.2321], ["Ga", 0.6667, 0.3333, 0.2321], ["Ga", 0.8333, 0.6667, 0.2321], ["Ga", 0.8333, 0.1667, 0.2321], ["N", 0.1667, 0.6667, 0.2465], ["N", 0.3333, 1.0, 0.2465], ["N", 0.1667, 0.1667, 0.2465], ["N", 0.3333, 0.5, 0.2465], ["N", 0.5, 0.8333, 0.2465], ["N", 0.5, 0.3333, 0.2465], ["N", 0.6667, 0.6667, 0.2465], ["N", 0.8333, 1.0, 0.2465], ["N", 0.6667, 0.1667, 0.2465], ["N", 0.8333, 0.5, 0.2465], ["N", 0.0, 0.8333, 0.2465], ["N", 1.0, 0.3333, 0.2465], ["H", 0.3333, 1.0, 0.2692], ["H", 0.1667, 0.1667, 0.2692], ["H", 0.3333, 0.5, 0.2692], ["H", 0.5, 0.8333, 0.2692], ["H", 0.6667, 0.6667, 0.2692], ["H", 0.6667, 0.1667, 0.2692], ["H", 0.8333, 0.5, 0.2692], ["H", 0.0, 0.8333, 0.2692], ["H", 1.0, 0.3333, 0.2692], ["Be", 0.701, 0.0527, 0.6802], ["O", 0.6743, 0.3482, 0.8659], ["O", 0.7584, 0.8105, 0.9118], ["O", 0.6063, 0.3956, 0.7638], ["O", 0.2006, 0.0311, 0.8199], ["Be", 0.6438, 0.4102, 0.943], ["Be", 0.9385, 0.3105, 0.7668], ["O", 0.9358, 0.3459, 0.8383], ["O", 0.4961, 0.6445, 0.761], ["O", 0.3766, 0.8549, 0.7112], ["O", 0.0784, 0.0581, 0.7582], ["Al", 0.6451, 0.781, 0.7781], ["O", 0.2747, 0.3077, 0.9193], ["Al", 0.1272, 0.2212, 0.7779], ["O", 0.9836, 0.3649, 0.9083], ["O", 0.0469, 0.2777, 0.7527], ["Al", 0.4212, 0.7108, 0.9243], ["O", 0.3303, 0.665, 0.6671], ["O", 0.06, 0.6676, 0.7186], ["Al", 0.4195, 0.8444, 0.7863], ["O", 0.0335, 0.5192, 0.9575], ["O", 0.3152, 0.3477, 0.7743], ["O", 0.2972, 0.6655, 0.783], ["Al", 0.0264, 0.8323, 0.9427], ["Al", 0.0441, 0.4217, 0.8694], ["O", 0.5272, 0.2434, 0.814], ["Be", 0.7243, 0.5169, 0.7395], ["O", 0.5005, 0.1623, 0.7126], ["O", 0.3228, 0.1643, 0.96], ["O", 0.6289, 0.1678, 0.9127], ["O", 0.558, 0.8359, 0.805], ["O", 0.6671, 0.8133, 0.9593], ["Be", 0.3917, 0.194, 0.699], ["Be", 0.1847, 0.2479, 0.8901], ["O", 0.4463, 0.4878, 0.6707], ["Al", 0.3685, 0.093, 0.8034], ["Be", 0.7088, 0.049, 0.7687], ["Al", 0.8222, 0.4968, 0.8521], ["Be", 0.6749, 0.8727, 0.927], ["O", 0.4561, 0.8656, 0.8636], ["Be", 0.4535, 0.8002, 0.6861], ["Al", 0.2039, 0.8177, 0.7055], ["Al", 0.679, 0.2713, 0.7019], ["O", 0.166, 0.8245, 0.9626], ["O", 0.8171, 0.1729, 0.9562], ["O", 0.7657, 0.4947, 0.8147], ["O", 0.1742, 0.8517, 0.6674], ["O", 0.9448, 0.5251, 0.6675], ["Al", 0.842, 0.6627, 0.797], ["Al", 0.2806, 0.0214, 0.877], ["O", 0.0582, 0.6605, 0.8114], ["Be", 0.5877, 0.6475, 0.8279], ["O", 0.0324, 0.6813, 0.9212], ["Be", 0.6391, 0.3769, 0.7966], ["Al", 0.9734, 0.2373, 0.9337], ["Al", 0.1637, 0.0006, 0.6789], ["O", 0.6667, 0.3407, 0.6671], ["O", 0.5501, 0.957, 0.6667], ["O", 0.8354, 0.175, 0.6646], ["Al", 0.5121, 0.0163, 0.7246], ["Be", 0.1853, 1.0, 0.751], ["O", 0.7361, 0.0553, 0.8425], ["O", 0.5366, 0.7373, 0.7048], ["O", 0.8556, 0.6377, 0.7586], ["O", 0.9653, 0.8318, 0.8101], ["Al", 0.5091, 0.007, 0.8936], ["O", 0.0295, 0.8845, 0.9049], ["Be", 0.6534, 0.3211, 0.9004], ["Be", 0.5023, 0.455, 0.7006], ["O", 0.2041, 0.9811, 0.7153], ["Be", 0.6696, 0.1654, 0.9478], ["Al", 0.9859, 0.2543, 0.6888], ["Al", 0.0148, 0.732, 0.8842], ["Al", 0.0259, 0.9985, 0.8267], ["Al", 0.4258, 0.2995, 0.7546], ["O", 0.1938, 0.1162, 0.8777], ["O", 0.5144, 0.0434, 0.9604], ["O", 0.6922, 0.6857, 0.8013], ["Al", 0.7941, 0.7943, 0.874], ["O", 0.0217, 0.4719, 0.7645], ["O", 0.8553, 0.7176, 0.9592], ["O", 0.4525, 0.0958, 0.8622], ["O", 0.81, 0.1916, 0.7839], ["O", 0.2684, 0.6983, 0.9078], ["O", 0.1496, 0.3466, 0.6678], ["Al", 0.2779, 0.7434, 0.8695], ["O", 0.2819, 0.5212, 0.7226], ["O", 0.3347, 0.9175, 0.805], ["O", 0.9396, 0.0958, 0.7063], ["O", 0.1827, 0.8343, 0.8661], ["O", 0.4317, 0.539, 0.8232], ["O", 0.0487, 0.9934, 0.96], ["O", 0.7409, 0.8674, 0.6676], ["Al", 0.6994, 0.7202, 0.6952], ["Al", 0.9375, 0.493, 0.9207], ["Al", 0.4498, 0.1423, 0.9382], ["O", 0.3311, 0.6881, 0.9594], ["O", 0.646, 0.295, 0.9627], ["O", 0.0119, 0.1398, 0.8109], ["Al", 0.9184, 0.9938, 0.7385], ["O", 0.5589, 0.4888, 0.9581], ["O", 0.6921, 0.1166, 0.7115], ["Be", 0.9698, 0.5163, 0.7031], ["O", 0.3185, 0.1505, 0.6678], ["Be", 0.558, 0.2318, 0.8475], ["O", 0.181, 0.43, 0.8047], ["O", 0.1654, 0.3459, 0.8676], ["O", 0.1002, 0.2652, 0.9624], ["Al", 0.1364, 0.8411, 0.8037], ["O", 0.3422, 0.1208, 0.7656], ["O", 0.6418, 0.7549, 0.8539], ["O", 0.8459, 0.6682, 0.8665], ["O", 0.1297, 0.8434, 0.7635], ["O", 0.9338, 0.956, 0.8611], ["O", 0.632, 0.5616, 0.7172], ["Be", 0.8892, 0.9559, 0.6856], ["O", 0.7703, 0.6309, 0.6681], ["O", 0.3988, 0.3175, 0.7162], ["O", 0.8571, 0.8487, 0.7138], ["Be", 0.0337, 0.0174, 0.8898], ["Be", 0.438, 0.6406, 0.7296], ["Al", 0.4468, 0.4336, 0.925], ["O", 0.516, 0.3168, 0.9172], ["Al", 0.3533, 0.5253, 0.7851], ["O", 0.0189, 0.9975, 0.6644], ["Al", 0.6029, 0.8874, 0.843], ["O", 0.7909, 0.4465, 0.714], ["O", 0.7668, 0.4527, 0.9201], ["O", 0.4634, 0.5889, 0.9132], ["O", 0.9725, 0.5421, 0.8758], ["O", 0.2109, 0.5819, 0.8524], ["Al", 0.1194, 0.5561, 0.7963], ["Al", 0.8722, 0.1824, 0.8217], ["Be", 0.7476, 0.7466, 0.9437], ["Al", 0.2657, 0.4654, 0.8402], ["Be", 0.1059, 0.4323, 0.737], ["Al", 0.1797, 0.6898, 0.9432], ["O", 0.354, 0.0035, 0.9116], ["O", 0.5549, 0.8887, 0.9155], ["O", 0.7666, 0.9441, 0.762], ["O", 0.027, 0.1332, 0.9126], ["Al", 0.2959, 0.5027, 0.6834], ["O", 0.5432, 0.9804, 0.7614], ["Be", 0.7922, 0.503, 0.6776], ["Al", 0.1667, 0.164, 0.9435], ["Be", 0.0097, 0.7072, 0.7478], ["O", 0.0087, 0.3987, 0.7087]]}, "definitions": "The barrier for holes is the channel's valence edge less the insulator's, and that for electrons is the insulator's conduction edge less the channel's. By our own rule, the glass's valence edge passes over one filled level for every 20 anions, which in oxides usually puts it 0.2 to 0.7 eV under the highest, and with nitrogen can put it further. Its conduction edge passes over up to as many empty levels that are spread over fewer than ten atoms.", "run_times": ["r²SCAN and HSE06 on the channel's crystal (4 atoms): 11 s on 16 vCPUs (Intel Xeon).", "melt, quench and vibrations of the glass with PET-MAD, 6 runs (131 atoms): 3,506 to 3,653 s each on 4 vCPUs (AMD EPYC).", "r²SCAN relaxation of the glass in the DFT code, 6 runs (131 atoms): 141 to 347 s each on 16 vCPUs (AMD EPYC, Intel Xeon).", "levels of the glass in the DFT code, once with HSE06 and twice with dielectric-dependent PBE0, 6 runs (131 atoms): 194 to 247 s each on 16 vCPUs (AMD EPYC, Intel Xeon).", "melt and quench of the insulator on the channel with PET-MAD, 10 runs (315 atoms): 1,652 to 4,198 s each on 16 vCPUs (AMD EPYC).", "r²SCAN relaxation of the stack in the DFT code, 10 runs (405 atoms): 335 to 1,091 s each on 16 vCPUs (AMD EPYC, Intel Xeon)."]}